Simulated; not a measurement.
{"series": "A molecule breaks one of a surface atom's bonds (the etchant: Br₂; the proton's relay: none; the surface: Ge(100)-(2×1), with one H on each dimer atom; the site: 1; the atom's end groups: Br; the atom's bonds to the solid: 3; the kind of bond: one to the solid)", "what_changes": "the bond", "about": "These values are gathered from the members' own records, and the series may have further members that aren't given here. A pair of members is compared in the methods that have both. The methods disagree on it if two put it in opposite orders, each by more than any stated margin, and it's otherwise too close to tell if one is within that margin. Signs are counted likewise. A percentage is null where the mean size is within the margin. Agreement between methods doesn't show that they're right.", "quantities": [{"quantity": "the reaction energy, in eV", "methods_and_checks": ["Plane-wave PAW DFT on slabs in VASP 6.6.1, with no zero-point terms. A learned potential proposed the structures, r²SCAN+rVV10 converged them, and any other method is a single point on those. Where 17 saddles from the same search were set against experiments, mostly for small molecules on silicon and metals, r²SCAN+rVV10's energy from the gas was off by 0.38 eV on average (70% of their mean size), and too low in 16. Against seven measured activation energies of eliminations from silanes, halodisilanes and germanes in the gas, r²SCAN+rVV10 with zero-point terms was off by 0.18 eV on average (8%), and missed our mark on the changes between like reactions (0.28 eV off, or about 100% of their mean size). On those molecules ωB97M-V (7%) and CCSD(T) (5%) met our marks. The highest step of one atom's removal didn't predict the measured activation energies of eight whole etches of Si and SiO₂, and missed our mark. Three of those, all by halogens or their atoms, had a stage for which no path to a stable product was found, and the other five were off by 0.8 eV on average (about 80%). These checks, and any counts of repeated searches, are from calculations in our DFT code, another code. The quickest 26 of 28 steps that were searched afresh in both codes had the same sort of outcome, though in one a search found only a part of the path. Their r²SCAN+rVV10 barriers and other energies differed by a mean 0.018 eV (under 2%), and by at most 0.05 eV but for two reaction energies (0.13 and 0.28 eV), whose searches probably found different products. The other 2 weren't compared. RPBE has no dispersion term, so can put a state that dispersion binds, as it does a large adsorbed molecule, far too high. The methods' agreement is therefore also counted without it."], "members": [{"member": "to *Ge (a back bond)", "note": "Its own record lists a doubt. A search for the etchant's first reaction there has a record of its own.", "r²SCAN+rVV10": -1.08, "HSE06-D3(BJ)": -1.07, "rev-vdW-DF2": -1.12, "RPBE": -0.07}, {"member": "to *GeH (a dimer bond)", "note": "Its own record lists a doubt. A search for the etchant's first reaction there has a record of its own.", "r²SCAN+rVV10": -2.25, "HSE06-D3(BJ)": -2.36, "rev-vdW-DF2": -2.09, "RPBE": -1.1}], "agreement": {"margin": 0.03, "all methods but RPBE": {"on_each_member's_sign": {"agree": 2, "disagree": 0}, "on_each_pair's_order": {"agree": 1, "disagree": 0}}, "all methods": {"on_each_member's_sign": {"agree": 2, "disagree": 0}, "on_each_pair's_order": {"agree": 1, "disagree": 0}}, "HSE06-D3(BJ) against r²SCAN+rVV10": {"on_each_member's_sign": {"agree": 2, "disagree": 0}, "on_each_pair's_order": {"agree": 1, "disagree": 0}, "mean_difference": -0.05, "mean_absolute_difference_as_percent_of_the_mean_size": 3.6, "mean_absolute_difference_in_changes_between_members_as_percent_of_their_mean_size": 10.3}, "rev-vdW-DF2 against r²SCAN+rVV10": {"on_each_member's_sign": {"agree": 2, "disagree": 0}, "on_each_pair's_order": {"agree": 1, "disagree": 0}, "mean_difference": 0.06, "mean_absolute_difference_as_percent_of_the_mean_size": 6.0, "mean_absolute_difference_in_changes_between_members_as_percent_of_their_mean_size": 17.1}, "RPBE against r²SCAN+rVV10": {"on_each_member's_sign": {"agree": 2, "disagree": 0}, "on_each_pair's_order": {"agree": 1, "disagree": 0}, "mean_difference": 1.08, "mean_absolute_difference_as_percent_of_the_mean_size": 64.9, "mean_absolute_difference_in_changes_between_members_as_percent_of_their_mean_size": 12.0}}}]}